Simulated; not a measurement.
{"formula": "LiMo6Se8", "space_group": "R-3", "property": "relaxed structure and formation energy", "method": {"name": "r²SCAN", "program": "dft", "known_error": "On compounds other than oxides and halides in our tests, it missed measured formation enthalpies by 0.06 eV per atom and volumes by 1.6% on average. Its competing phases and elements may have used one too. Put on one zero, their energies agreed within 0.13 meV per atom in nine of ten, but about one magnetic run in fifty ended in another state."}, "notes": ["A learned potential took the relaxation's first steps, and DFT finished it. No distortion of lower symmetry was looked for, except any that an order of spins or orbitals brings, so the crystal may be unstable against one.", "The hull is built from a list of measured and predicted phases of these elements, in the same method. Most of those were relaxed by a learned potential and then loosely by DFT, which in a few left the potential's cell as it was.", "In our tests the cohesive energies of 22 transition metals missed by 0.4 eV per atom on average, and a compound carries its elements' errors in proportion.", "The states at the Fermi level are averaged over about 0.1 eV.", "A label such as Se1 counts that element's sites, in the structure's order.", "The formation energy is relative to bcc Li, bcc Mo and trigonal Se.", "Our list of phases has no other structure of this formula, so none was compared."], "structure": {"cell": {"a": 9.772, "c": 11.375}, "sites": [["Li", "3a", 0, 0, 0], ["Mo", "18f", 0.0162, 0.1647, 0.4018], ["Se", "6c", 0, 0, 0.2241], ["Se", "18f", 0.0099, 0.3784, 0.2525]], "relaxed_in": "r²SCAN", "before_relaxation": {"source": "a calculated one from the Materials Project", "space_group": "R-3", "cell": {"a": 9.718, "c": 11.482}, "sites": [["Li", "3a", 0, 0, 0], ["Mo", "18f", 0.017, 0.1681, 0.3997], ["Se", "6c", 0, 0, 0.2236], ["Se", "18f", 0.0064, 0.3758, 0.2497]]}}, "values": {"formation_energy_eV_per_atom": -0.694, "energy_above_hull_meV_per_atom": 25, "cohesive_energy_eV_per_atom": 4.4, "band_gap_eV": 0.0, "states_at_fermi_level_per_eV_per_atom": 0.64, "unenhanced_sommerfeld_coefficient_mJ_per_K2_per_mol_of_atoms": 1.51, "density_g_per_cm3": 6.43, "volume_Å3_per_atom": 20.91, "magnetic_order": "none", "dimensions_of_bonding": 3, "is_polar": false, "nearest_neighbours_Å": {"Mo–Se": 2.54, "Li–Se": 2.55}, "neighbours": {"Li": "8 Se (2 at 2.55 and 6 at 3.29 Å, the nearest two 180° apart) [distorted LiSe₈ cube]", "Mo": "5 Se at 2.54 to 2.72 Å and 4 Mo (2 at 2.66 and 2 at 2.71 Å)", "Se1": "3 Mo at 2.54 Å and 1 Li at 2.55 Å", "Se2": "4 Mo at 2.56 to 2.72 Å and 1 Li at 3.29 Å"}, "lowest_mixture_of_other_formulas": [{"formula": "MoSe2", "space_group": "R3m", "share_of_atoms": 0.571, "formation_energy_eV_per_atom": -0.749, "structure_is_from": "the Materials Project"}, {"formula": "Li7Mo12Se16", "space_group": "P1", "share_of_atoms": 0.333, "formation_energy_eV_per_atom": -0.874, "structure_is_from": "the Materials Project"}, {"formula": "Mo", "share_of_atoms": 0.095}], "energy_above_that_mixture_meV_per_atom": 25}, "measured": ["Measured: band gap 0 eV (a metal, no gap)."], "notes_on_the_results": {"notes": ["Through its 8 Se, Li shares edges with 6 Mo, and corners with 18 Mo. Through its 5 Se, Mo shares edges with 1 Li and 5 Mo, and corners with 3 Li and 4 Mo (Mo–Se–Mo 126 to 133°).", "The relaxed crystal is itself among the listed phases, one from the Materials Project, and the Materials Project or the COD lists a sample in its space group.", "No lower state came from starting with parallel or opposed spins."]}, "run_times": {"relaxation_and_ground_state": ["r²SCAN single point, 3 runs (15 atoms): from 8 s (32 k-points, spin-polarised) to 32 s (275 k-points) on 4 vCPUs (AMD EPYC), summing to 58 s.", "r²SCAN single point, 8 runs (spin-polarised, light settings): from 10 s to 81 s (both of those: 15 atoms, 160 k-points) on 16 vCPUs (AMD EPYC), summing to 4.1 min.", "r²SCAN relaxation (15 atoms, 128 k-points, 5 steps): 39 s on 4 vCPUs (Intel Xeon 6975P-C).", "r²SCAN single point with band energies (15 atoms, 160 k-points, bands at 136 k-points): 18 s on 16 vCPUs (AMD EPYC).", "Together these used 76 vCPU-minutes."]}}